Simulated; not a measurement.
{"formula": "Cs3Na2PuCl9", "space_group": "P-3m1", "property": "refractive index and optical absorption", "method": {"name": "r²SCAN+rVV10 by independent particles, moved to HSE06's gap, without excitons, local fields, phonons or spin–orbit coupling", "program": "dft", "known_error": "We have no test on magnets, and in our tests on 54 other crystals with direct gaps over 1.2 eV, it missed the refractive index measured below the gap by 3% on average."}, "notes": ["Spin–orbit coupling, which is left out, splits a partly filled f shell, and may change the gap and this spectrum markedly.", "The onsets share the error of HSE06's gap. We have no test on such magnets, and in our tests on four magnetic dioxides of actinides HSE06 missed the measured gap by 0.3 eV on average.", "The remaining notes are on the crystal's structure and ground state.", "A partly filled 5f shell has several states in r²SCAN, and a calculation can end in one that is up to 0.1 eV per atom above the lowest, with another gap and another ranking of the magnetic orders.", "r²SCAN puts the filled 5f levels of plutonium too high and the empty ones too low, so the real gap may be much wider than r²SCAN's, as it was by 1.5 to 2 eV in our tests of three dioxides.", "The ground state's two gaps alone don't show whether spin–orbit coupling has inverted the bands.", "r²SCAN+rVV10 can choose the wrong magnetic order, or give one to a crystal that really has none."], "caution": "Some of these results are doubtful; see the notes after them.", "values": {"refractive_index_at_long_wavelengths": 1.72, "electronic_permittivity": 2.96, "refractive_index_at_589_nm": 1.85, "refractive_index_at_589_nm_by_polarisation": {"across c": 1.79, "along c": 1.98}, "birefringence_at_long_wavelengths": 0.042, "birefringence_at_589_nm": 0.193, "abbe_number": null, "onset_of_direct_absorption_at_1_per_μm_eV": 2.12, "onset_above_band_gap_eV": 0.62, "onset_of_direct_absorption_at_10_per_μm_eV": 3.56, "direct_absorption_at_589_nm_per_μm": 0.72, "efficiency_of_an_ideal_solar_cell_0.5_μm_thick_by_direct_absorption_percent": 14.8}, "structure": {"cell": {"a": 7.521, "c": 9.43}, "sites": [["Cs", "1a", 0, 0, 0], ["Cs", "2d", "1/3", "2/3", 0.2828], ["Na", "2d", "1/3", "2/3", 0.8486], ["Pu", "1b", 0, 0, 0.5], ["Cl", "3e", 0.5, 0, 0], ["Cl", "6i", 0.1618, 0.8382, 0.6604]], "relaxed_in": "r²SCAN+rVV10", "starting_structure": "a calculated one from the Alexandria database"}, "ground_state": {"method": "r²SCAN+rVV10", "program": "dft", "energy_above_hull_meV_per_atom": 35, "magnetic_order": "ferromagnetic", "kind_of_order_is_decided_in_this_method": false}, "notes_on_the_results": {"notes": ["Every transition is moved up by 1.07 eV, which makes the least direct gap 1.50 eV, as in HSE06. That is also its band gap.", "The transition across r²SCAN+rVV10's least direct gap, at A, is forbidden or nearly so: its Kane energy 2|p|²/m is under 0.01 eV. No transition at that point up to 3.0 eV higher has a mean Kane energy of 1 eV.", "Direct absorption that is under 1 per μm, but can still matter in a thick piece, begins at the least direct gap of 1.50 eV.", "The polarisations' onsets lie close together: their spread, from where one reaches 1 per μm to where all do, is 0.05 eV.", "Up to 9 eV, the mean ε₂, smoothed by 0.1 eV, has 6 peaks, of which the lowest in energy and the most prominent are 0.42 at 2.3 eV, 1.5 at 5.5 eV, 1.6 at 6.8 eV and 2.8 at 8.6 eV.", "Light of 589 nm lies above the direct gap, so the index there is the real part of a complex one, which we haven't tested and which can change fast with the wavelength. The mean index doesn't rise from 656 nm to 486, where it is 1.78 and 1.71, so it has no Abbe number.", "Sunlight (AM1.5G) offers 28.9 mA/cm² above the band gap of 1.50 eV, of which a film 500 nm thick on a mirror, with no reflection at its front, absorbs 13.6. With only the radiative loss of a perfect absorber with that gap, a film's efficiency would be 14.8%. That is as uncertain as the absorption near the edge.", "The shift exceeds the gap that it corrects, so the strength of the absorption near the edge is uncertain. Where that absorption is strong, the index is uncertain too, even at long wavelengths. In a magnet one shift for all transitions is crude, and those within an ion's own shell, which colour many such crystals, are missing. With Pu, spin–orbit coupling could lower the edge by anything from almost nothing to about 1.2 eV, and no value from this spectrum is corrected for that. If p, d or f levels of Pu form a band edge, spin–orbit coupling mixes them, which can brighten a weak or forbidden transition, though not one that parity forbids. r²SCAN+rVV10 misplaces the f levels of Pu, so the transitions from or to them are unreliable.", "The remaining notes are on the crystal's structure and ground state.", "The ground state's moments on plutonium are the spins alone, without the orbital moments that spin–orbit coupling brings. The real moments on plutonium, and their order, may be quite different, or they may vanish.", "The magnetic order is undecided, since the lowest states are too close to rank with confidence. The spins lie 7.5 Å or more apart and hardly couple, so they would be paramagnetic at all but the lowest temperatures."]}, "run_times": {"this_property": ["HSE06 single point with band energies, 2 runs (15 atoms, 18 k-points, bands at 2 k-points, spin-polarised): 4.3 to 14 min each on 16 vCPUs.", "PBEsol+U single point, 2 runs (15 atoms, 9 k-points, spin-polarised): 17 to 20 s each on 4 vCPUs (Intel Xeon).", "PBEsol+U search for the lowest filling of the orbitals (15 atoms, 9 k-points, spin-polarised, light settings): 3.5 min on 4 vCPUs (Intel Xeon).", "r²SCAN+rVV10 single point with independent-particle optics, 2 runs (15 atoms, 144 k-points, spin-polarised): 81 s (1 k-point for the optics, 32 empty bands) and 11 min (93 empty bands, k·p interpolation between the k-points) on 16 vCPUs (Intel Xeon).", "Together these used 8.4 vCPU-hours."]}}